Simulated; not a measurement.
{"formula": "MgCo2Al3", "space_group": "P4/mmm", "property": "magnetic ground state among collinear orders", "method": {"name": "r²SCAN", "program": "dft", "known_error": "On metals of V to Ni other than oxides and halides in our tests, it told rightly whether a magnet has a net moment or is an antiferromagnet in 82 of 96, made strong magnets' net moments 14% too large on average, and gave moments to 13 of 22 that have no magnetic order. Its competing phases and elements may have used any of our builds. Put on one zero, their energies agreed within 0.13 meV per atom in nine of ten, but about one magnetic run in fifty ended in another state."}, "notes": ["The moments are spins alone, and a site's is that within a sphere whose radius is about 0.4 of its atom's shortest bond.", "A label such as Al1 counts that element's sites, in the structure's order.", "The polarisation is averaged over about 0.1 eV.", "Moments that are too large can reverse the polarisation's sign, as they do in iron.", "r²SCAN puts the magnetic metals Cr, Fe and Co too low in energy beside many of their compounds, so one that has been made can seem unstable, most of all where that element is among its competing phases.", "In our tests r²SCAN made most magnetic metals' net moments too large, a few by over half. A weak moment can be several times too large, and even a large one may not be real."], "caution": "Some of these results are doubtful; see the notes after them.", "structure": {"cell": {"a": 2.892, "c": 9.863}, "sites": [["Mg", "1a", 0, 0, 0], ["Co", "2g", 0, 0, 0.3539], ["Al", "1d", 0.5, 0.5, 0.5], ["Al", "2h", 0.5, 0.5, 0.2215]], "relaxed_in": "r²SCAN", "starting_structure": "a calculated one from the Alexandria database"}, "values": {"magnetic_order": "ferromagnetic", "kind_of_order_is_decided_in_this_method": true, "net_moment_μB_per_formula_unit": 1.4, "magnetisation_T": 0.2, "site_moments_μB": {"Co": 0.8, "Al1": -0.04}, "spin_polarisation_at_fermi_level_percent": 35, "list_of_orders": [{"order": "parallel spins", "energy_meV_per_magnetic_atom": 0}, {"order": "spins opposed in 1/5 of the Co–Co pairs at 2.89 Å, half at 4.09 Å and none at 6.98 Å", "energy_meV_per_magnetic_atom": 18.9}, {"order": "spins opposed in none of the Co–Co pairs at 2.89 Å, none at 4.09 Å and all at 6.98 Å", "energy_meV_per_magnetic_atom": 21}, {"order": "spins opposed in 1/5 of the Co–Co pairs at 2.89 Å, half at 4.09 Å and all at 6.98 Å", "energy_meV_per_magnetic_atom": 33}]}, "ground_state": {"method": "r²SCAN", "program": "dft", "energy_above_hull_meV_per_atom": 77}, "notes_on_the_results": {"notes": ["By their coarse meshes of k-points, the list's energies can be several meV off.", "This is the lowest state found from 15 collinear starts. The list's distances and energies, per Co, are from rougher runs with fewer k-points, on the structure relaxed from parallel spins. With the two compared states relaxed and with the full k-points, the best other state lies 20 meV per Co higher. The list leaves out further states, from +35 up."]}}